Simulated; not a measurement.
{"formula": "C6H6CuN2O4", "space_group": "C2/c", "property": "effective masses", "method": {"name": "r²SCAN+rVV10 without spin–orbit coupling or phonons, as the bare bands' conductivity masses, averaged over each edge's carriers at 300 K", "program": "The DFT code and BoltzTraP2 26.3.1", "known_error": "We have no test on magnets or on bands as narrow as its electrons' and holes', whose masses depend strongly on the functional, and whose real carriers often hop as small polarons."}, "notes": ["A carrier's mass is the harmonic mean over directions.", "The distance to the next band is the least at one k-point, among the states within 0.1 eV of the edge.", "The moments are held in their order, which a real crystal may have lost at 300 K. Another order, even of nearly the same energy, can halve or double a heavy mass.", "Values are capped at 50 mₑ. A heavier mass is only rough, and the interpolation's noise can make it far too light.", "The remaining notes are on the crystal's structure and ground state.", "r²SCAN binds monovalent Cu in oxides too weakly against divalent Cu and the metal, by about 0.1 eV for each Cu atom in our test against measurement. So it makes Cu₂O unstable against CuO and Cu, though the real one is stable.", "Without a U, the gap in r²SCAN+rVV10 of a compound with moments on an open d shell can be several times too narrow.", "r²SCAN+rVV10 can choose the wrong magnetic order, or give one to a crystal that really has none."], "caution": "Some of these results are doubtful; see the notes after them.", "structure": {"cell": {"a": 13.921, "b": 7.59, "c": 8.451, "beta": 124.71}, "sites": [["Cu", "4c", 0.25, 0.25, 0], ["C", "4e", 0, 0.1653, 0.25], ["C", "4e", 0, 0.8122, 0.25], ["C", "8f", 0.1024, 0.071, 0.365], ["C", "8f", 0.1649, 0.4603, 0.6595], ["O", "8f", 0.1468, 0.4981, 0.0022], ["O", "8f", 0.2162, 0.3185, 0.7489], ["N", "8f", 0.102, 0.1057, 0.8617], ["H", "4e", 0, 0.3076, 0.25], ["H", "4e", 0, 0.6698, 0.25], ["H", "8f", 0.1363, 0.4509, 0.2282], ["H", "8f", 0.1862, 0.1343, 0.4597]], "relaxed_in": "r²SCAN+rVV10", "starting_structure": "a measured one from the Crystallography Open Database"}, "values": {"electron_mass_mₑ": "over 50", "electron_masses_by_direction_mₑ": {"along b": 46, "at 3° from c": 48, "at 3° from the normal to the bc plane": "over 50"}, "electron_density_of_states_mass_mₑ": 18, "effective_density_of_conduction_states_at_300_K_per_cm3": 1.8e+21, "distance_to_the_next_conduction_band_of_its_spin_eV": 0.0, "hole_mass_mₑ": 11, "hole_masses_by_direction_mₑ": {"at 6° from c": 8.6, "at 6° from the normal to the bc plane": 11, "along b": 14}, "hole_density_of_states_mass_mₑ": 7.4, "effective_density_of_valence_states_at_300_K_per_cm3": 5e+20, "distance_to_the_next_valence_band_of_its_spin_eV": 0.0}, "ground_state": {"method": "r²SCAN+rVV10", "program": "dft", "energy_above_hull_meV_per_atom": 245, "magnetic_order": "antiferromagnetic"}, "notes_on_the_results": {"notes": ["Electrons: 45.6 mₑ along b, 48.0 at 3° from c and 130 at 3° from the normal to the bc plane, with a harmonic mean of 59. Their density-of-states mass, with all bands and valleys, is 17.5 mₑ. At the edge's own wavevector, the next band of its spin lies 0.08 eV higher. Among the states within 0.1 eV of the edge, that vertical distance falls to zero.", "The gap of these bands, 1.66 eV, is well under HSE06's, 4.14, but HSE06 can overstate the gaps of such compounds, so either may be the nearer.", "The magnetic cell is twice as large as the crystal's primitive cell. That folds the bands, so the next band can be the same one, brought from another wavevector."]}, "run_times": {"this_property": ["r²SCAN+rVV10 single point with band energies, 5 runs (76 atoms, 60 k-points, spin-polarised): from 62 s (bands at 26 k-points) to 3.5 min (bands at 320 k-points) on 16 vCPUs (AMD EPYC), summing to 12 min.", "BoltzTraP2, band interpolation and Boltzmann transport (76 atoms, 12 bands, 213 irreducible k-points): 4 s on 4 vCPUs (Intel Xeon).", "Together these used 3.1 vCPU-hours."]}}